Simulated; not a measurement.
{"formula": "MoRhIr6", "space_group": "P-6m2", "property": "Bader charges", "method": {"name": "r²SCAN, with Bader's analysis of the density", "program": "our DFT code", "known_error": "In our tests on over 100 crystals, our DFT code's and VASP's mean charges of an element differed by 0.01 e in the median, and by about 0.3 e at most, in perchlorates, where our DFT code's match a calculation with all the electrons."}, "notes": ["A Bader charge is not an oxidation state: in a salt it's usually smaller, and in an alloy it also counts how the atoms share the space.", "Our own script averages the atoms' charges, and gives any maximum of the density on a bond between two like atoms of a non-metal or metalloid to those atoms.", "Electrons between the atoms, as in an electride, count as an atom's unless the density has a maximum there.", "The values leave out spin–orbit coupling."], "values": {"mean_charges_e": {"Mo": 1.19, "Rh": 0.16, "Ir": -0.23}, "mean_basin_volumes_Å3": {"Mo": 11.6, "Rh": 12.8, "Ir": 15.0}}, "structure": {"cell": {"a": 5.489, "c": 4.375}, "sites": [["Mo", "1a", 0, 0, 0], ["Rh", "1d", "1/3", "2/3", 0.5], ["Ir", "3j", 0.4989, 0.5011, 0], ["Ir", "3k", 0.8315, 0.1685, 0.5]], "relaxed_in": "r²SCAN", "starting_structure": "a calculated one from the Alexandria database"}, "ground_state": {"method": "r²SCAN", "program": "our DFT code", "energy_above_hull_meV_per_atom": 53, "magnetic_order": "none"}, "run_times": {"this_property": ["Our DFT code, r²SCAN single point with Bader charges (8 atoms, 891 k-points): 71 s on 4 vCPUs (Intel Xeon)."]}}